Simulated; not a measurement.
{"formula": "AgZr3S6", "space_group": "R-3", "property": "relaxed structure and formation energy", "method": {"name": "r²SCAN", "program": "dft", "known_error": "On compounds other than oxides and halides in our tests, it missed measured formation enthalpies by 0.06 eV per atom and volumes by 1.6% on average. Its competing phases and elements may have used any of our builds. Put on one zero, their energies agreed within 0.13 meV per atom in nine of ten, but about one magnetic run in fifty ended in another state."}, "notes": ["A learned potential took the relaxation's first steps, and DFT finished it. No distortion of lower symmetry was looked for, except any that an order of spins or orbitals brings, so the crystal may be unstable against one.", "The hull is built from a list of measured and predicted phases of these elements, in the same method. Most of those were relaxed by a learned potential and then loosely by DFT, which in a few left the potential's cell as it was.", "In our tests the cohesive energies of 22 transition metals missed by 0.4 eV per atom on average, and a compound carries its elements' errors in proportion.", "The states at the Fermi level are averaged over about 0.1 eV.", "A label such as Zr1 counts that element's sites, in the structure's order.", "Through its 6 S, Ag shares faces with 2 Zr, and corners with 12 Zr. Through its 6 S, Zr1 shares edges with 6 Zr, and corners with 6 Ag. Through its 6 S, Zr2 shares a face with 1 Ag, edges with 6 Zr, and corners with 3 Ag.", "The formation energy is relative to fcc Ag, ω-Zr (lower in r²SCAN than its usual form) and orthorhombic S₈.", "Our list of phases has no other structure of this formula, so none was compared."], "structure": {"cell": {"a": 6.335, "c": 19.215}, "sites": [["Ag", "3a", 0, 0, 0], ["Zr", "3b", 0, 0, 0.5], ["Zr", "6c", 0, 0, 0.1687], ["S", "18f", -0.0012, 0.3331, 0.9108]], "relaxed_in": "r²SCAN", "before_relaxation": {"source": "a calculated one from the Open Quantum Materials Database", "space_group": "R-3", "cell": {"a": 6.309, "c": 19.377}, "sites": [["Ag", "3a", 0, 0, 0], ["Zr", "3b", 0, 0, 0.5], ["Zr", "6c", 0, 0, 0.1671], ["S", "18f", 0.0001, 0.3366, 0.9118]]}}, "values": {"formation_energy_eV_per_atom": -1.575, "energy_above_hull_meV_per_atom": 39, "cohesive_energy_eV_per_atom": 5.34, "band_gap_eV": 0.0, "states_at_fermi_level_per_eV_per_atom": 0.32, "unenhanced_sommerfeld_coefficient_mJ_per_K2_per_mol_of_atoms": 0.76, "density_g_per_cm3": 4.28, "volume_Å3_per_atom": 22.26, "magnetic_order": "none", "dimensions_of_bonding": 3, "is_polar": false, "nearest_neighbours_Å": {"Zr–S": 2.57, "Ag–S": 2.72}, "neighbours": {"Ag": "6 S at 2.72 Å and 2 Zr at 3.24 Å [AgS₆ octahedron, angles 85 to 95°]", "Zr1": "6 S at 2.58 Å [ZrS₆ octahedron]", "Zr2": "6 S (3 at 2.57 and 3 at 2.61 Å) and 1 Ag at 3.24 Å [ZrS₆ octahedron]", "S": "3 Zr (1 at 2.57, 1 at 2.58 and 1 at 2.61 Å) and 1 Ag at 2.72 Å"}, "shortest_distances_of_other_pairs_Å": {"Zr–Zr": 3.66}, "lowest_mixture_of_other_formulas": [{"formula": "ZrS2", "space_group": "P-3m1", "share_of_atoms": 0.9, "formation_energy_eV_per_atom": -1.793, "structure_is_from": "the Materials Project"}, {"formula": "Ag", "share_of_atoms": 0.1}], "energy_above_that_mixture_meV_per_atom": 39}, "notes_on_the_results": {"notes": ["No lower state came from starting with parallel or opposed spins."]}, "run_times": {"relaxation_and_ground_state": ["The learned potential PET-MAD, first guess at the structure, which DFT may not use (10 atoms): 14 s on 4 vCPUs (AMD EPYC).", "r²SCAN single point, 2 runs (10 atoms): 10 s (50 k-points, spin-polarised) and 10 s (196 k-points, light settings) on 4 vCPUs (AMD EPYC).", "r²SCAN single point, 9 runs: from 6 s (10 atoms, 196 k-points, spin-polarised, light settings) to 17 s (20 atoms, 98 k-points, spin-polarised, light settings) on 16 vCPUs (AMD EPYC), summing to 86 s.", "r²SCAN relaxation (10 atoms, 196 k-points, 5 steps): 14 s on 16 vCPUs (AMD EPYC).", "r²SCAN single point with band energies (10 atoms, 200 k-points, bands at 246 k-points): 11 s on 16 vCPUs (AMD EPYC).", "Together these used 32 vCPU-minutes."]}}